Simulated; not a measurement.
{"formula": "KCaInTe3", "space_group": "Cmcm", "property": "relaxed structure and formation energy", "method": {"name": "r²SCAN+rVV10", "program": "dft"}, "notes": ["A learned potential took the relaxation's first steps, and DFT finished it. No distortion of lower symmetry was looked for, except any that an order of spins or orbitals brings, so the crystal may be unstable against one.", "The values with spin–orbit coupling rest on a further run, with no atom moved. All the others leave it out.", "The hull is built from a list of measured and predicted phases of these elements, in the same method. Most of those were relaxed by a learned potential and then loosely by DFT, which in a few left the potential's cell as it was.", "A label such as Te1 counts that element's sites, in the structure's order.", "The formation energy is relative to bcc K, fcc Ca, fcc In and trigonal Te.", "Our list of phases has no other structure of this formula, so none was compared.", "The gap in r²SCAN+rVV10 is typically 20 to 30% too narrow, by our tests.", "With spin–orbit coupling a gap in r²SCAN+rVV10 is usually too narrow, so it needn't be nearer the real one than the gap without."], "structure": {"cell": {"a": 4.501, "b": 15.586, "c": 12.14}, "sites": [["K", "4c", 0, 0.2464, 0.25], ["Ca", "4a", 0, 0, 0], ["In", "4c", 0, 0.5397, 0.25], ["Te", "4c", 0, 0.9245, 0.25], ["Te", "8f", 0, 0.3633, 0.5615]], "relaxed_in": "r²SCAN+rVV10", "before_relaxation": {"source": "a calculated one from the Open Quantum Materials Database", "space_group": "Cmcm", "cell": {"a": 4.544, "b": 16.13, "c": 12.374}, "sites": [["K", "4c", 0, 0.2455, 0.25], ["Ca", "4a", 0, 0, 0], ["In", "4c", 0, 0.5396, 0.25], ["Te", "4c", 0, 0.9267, 0.25], ["Te", "8f", 0, 0.367, 0.5621]]}}, "values": {"formation_energy_eV_per_atom": -1.182, "energy_above_hull_meV_per_atom": 47, "cohesive_energy_eV_per_atom": 3.4, "band_gap_eV": 1.24, "gap_is_direct": true, "least_direct_gap_eV": 1.24, "density_g_per_cm3": 4.5, "volume_Å3_per_atom": 35.48, "magnetic_order": "none", "formation_energy_with_spin_orbit_eV_per_atom": -1.177, "band_gap_with_spin_orbit_eV": 1.06, "least_direct_gap_with_spin_orbit_eV": 1.06, "dimensions_of_bonding": 3, "is_polar": false, "nearest_neighbours_Å": {"In–Te": 2.74, "Ca–Te": 3.19, "K–Te": 3.57}, "neighbours": {"K": "8 Te (2 at 3.57, 4 at 3.64 and 2 at 4.20 Å) and 2 In at 3.93 Å [1 more Te at 5.02 Å]", "Ca": "6 Te (4 at 3.19 and 2 at 3.26 Å) [CaTe₆ octahedron]", "In": "4 Te (2 at 2.74 and 2 at 2.88 Å) [InTe₄ tetrahedron, angles 103 to 113°]", "Te1": "2 In at 2.88 Å (103° apart), 2 Ca at 3.26 Å and 2 K at 3.57 Å", "Te2": "1 In at 2.74 Å, 2 Ca at 3.19 Å and 3 K (2 at 3.64 and 1 at 4.20 Å)"}, "shortest_distances_of_other_pairs_Å": {"Ca–In": 3.83}, "lowest_mixture_of_other_formulas": [{"formula": "KInTe2", "space_group": "I4/mcm", "share_of_atoms": 0.667, "formation_energy_eV_per_atom": -0.881, "structure_is_from": "the Materials Project"}, {"formula": "CaTe", "space_group": "Fm-3m", "share_of_atoms": 0.333, "formation_energy_eV_per_atom": -1.927, "structure_is_from": "the Materials Project"}], "energy_above_that_mixture_meV_per_atom": 47}, "notes_on_the_results": {"notes": ["Through its 6 Te, Ca shares edges with 2 Ca and 4 In, and corners with 2 Ca (Ca–Te–Ca 138°). Through its 4 Te, In shares edges with 4 Ca, and corners with 2 In (In–Te–In 103°). That count leaves out K.", "No moments survive from a start with parallel spins.", "The band gap is direct, at Γ."], "on_the_method": {"known_error": "On compounds with a large volume per atom in our tests, it missed measured formation enthalpies by 0.06 eV per atom and volumes by 1.7% on average. Its competing phases and elements may have used any of our builds. Put on one zero, their energies agreed within 0.13 meV per atom in nine of ten, but about one magnetic run in fifty ended in another state."}}, "run_times": {"relaxation_and_ground_state": ["The learned potential PET-MAD, first guess at the structure, which DFT may not use (12 atoms): 13 s on 4 vCPUs (Intel Xeon).", "r²SCAN+rVV10 single point, 2 runs (12 atoms): 11 s (20 k-points) and 32 s (24 k-points, spin-polarised) on 4 vCPUs (Intel Xeon).", "r²SCAN+rVV10 relaxation (12 atoms, 24 k-points, 9 steps): 50 s on 4 vCPUs (Intel Xeon).", "r²SCAN+rVV10 relaxation (12 atoms, 96 k-points, 2 steps): 10 s on 16 vCPUs (Intel Xeon).", "r²SCAN+rVV10 single point with band energies (12 atoms, 24 k-points, bands at 49 k-points): 12 s on 16 vCPUs (Intel Xeon).", "r²SCAN+rVV10 single point with band energies (12 atoms, 24 k-points, bands at 4 k-points): 19 s on 4 vCPUs (Intel Xeon).", "r²SCAN+rVV10+SOC single point with band energies, 2 runs (12 atoms, 20 k-points): 15 s (bands at 8 k-points) and 23 s (with a search for the band edges over many further k-points) on 16 vCPUs (Intel Xeon).", "Together these used 24 vCPU-minutes."]}}